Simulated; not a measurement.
{"material": "Zn on AlGaN₂(0001)", "family": "contacts to nitride semiconductors", "design": {"semiconductor": "AlGaN2", "face": "(0001)", "contact": "Zn"}, "name": "Zn on AlGaN₂(0001)", "semiconductor": "AlGaN2", "semiconductor_face": "(0001)", "contact": "Zn", "contact_structure": "hcp", "contact_space_group": "P6_3/mmc", "spin": "none, so any magnetic order is left out", "terminating_element": null, "segregated_element": null, "method": "Periodic cells of alternating semiconductor and contact, each with two interfaces and its own orientation of the contact, which takes the strain. The learned potential PET-MAD chose each cell's endings and arrangement. Our DFT code then relaxed all but the semiconductor's middle in r²SCAN (PAW, 480 eV). A barrier joins r²SCAN's Fermi level to the bulk's HSE06 band edges through the electrostatic potential in that middle, with spin–orbit coupling in the valence edge. It is the named face's, and the interface energy is the mean of that face's and the opposite one's. The interface energy is against the bulk semiconductor and the strained contact, whose strain energy is the learned potential's, at the chemical potentials given, which are in the middle of any range that is left free, and against the pure element for any added atoms. That with no reservoir has each cell at the potentials that favour it least, of those that the two crystals allow with the difference between the two mixed elements held as given. A relaxation has settled once its forces are under 0.12 eV/Å and the next step promises under 0.03 eV, or once they are under 0.35 eV/Å and two steps have gained under 0.03 eV.", "check_against_measurements": {"summary": "This method failed its comparison with measurements on such contacts. Against published electron barriers of 13 contacts on GaN and AlN, it was 1.16 eV off (root mean square), though studies of n-type and p-type layers differ by more than that among themselves. Within one study, the difference between two contacts was 1.00 eV off, which is worse than the 0.42 eV of predicting none. AlGaN₂, BN, most compounds and interface energies are unchecked. That comparison came before the search was made to favour stoichiometric faces, and a rerun of most of its cases was still worse than predicting none. The calculated gaps of GaN and AlN are 3.15 and 5.61 eV, against a measured 3.43 (Liu et al., MRS Proceedings) and 6.02 (Physical Review B 82, 075208, 2010). So these values are this method's, and aren't known to be a real contact's.", "properties": {}}, "notes": ["across this face the ordered alloy is a stack of pure planes, and each face is tried with only three of its four endings, so which parent compound's layer the contact meets, and a surplus of up to a plane, needn't be a preference", "on this polar face the barrier is rough, as the potential's slope in the semiconductor's middle is followed in a straight line to the face", "every interface is clean and at 0 K; the search lets the outer 3 to 4 Å of each crystal mix, which for a reactive metal can take up most or all of the contact, as that may be only 11 Å thick", "the search is short and can miss the lowest arrangement, and the barriers have no image lowering or band bending", "the k-mesh is shifted to leave out the zone's centre, so states at a band's very edge aren't sampled; a negative barrier means that the Fermi level lies in the band, and its size is rough", "VASP supplied the band edges' small steps from the k-mesh to the true extrema, and the spin–orbit shift", "the two mixed elements' chemical potentials differ as the energies of formation of AlN and GaN do, or as nearly as the contact allows", "in choosing the cells, any more or less N than a stoichiometric face has was priced at whichever end of the semiconductor's range of chemical potentials favours it least", "AlGaN₂ is an ordered crystal, which stands for the alloy with equal parts", "the search could add or remove outer atoms, so the element that meets the contact needn't be the one that usually ends this face"], "caution": "Some of these results are doubtful; see the notes after them.", "electron_barrier_eV": 1.75, "hole_barrier_eV": 2.43, "hse06_band_gap_eV": 4.18, "interface_energy_J_per_m2": 1.19, "interface_energy_with_no_reservoir_J_per_m2": 1.19, "values_are": "means over the cells", "cells_without_a_result": 0, "barrier_standard_error_eV": 0.16, "barrier_standard_error_is": "from the 0.27 eV by which such a contact's cells usually scatter", "chemical_potentials_against_the_elements_eV": {"Al": -2.6, "Ga": -0.65, "N": -0.65, "Zn": 0.0}, "cells": [{"contact_face": "(0001)", "contact_strains_percent": [5.5, 5.5], "area_angstrom2": 60.0, "formula": "Al28Ga35N63Zn70", "electron_barrier_eV": 1.86, "hole_barrier_eV": 2.33, "interface_energy_J_per_m2": 1.19, "rough_electron_barrier_at_the_opposite_face_eV": 2.15, "k_mesh": [4, 4, 1], "largest_force_eV_per_angstrom": 0.076, "relaxation_settled": true, "thickest_mixed_layer_angstrom": 0.0, "contact_atoms": 70, "contact_atoms_over_3.6_angstrom_from_the_semiconductors": 54, "structure_from_the_learned_potential": {"lattice_angstrom": [[-1.573, 8.172, 0.0], [-6.291, -5.448, 0.0], [2.652, 5.119, 40.067]], "species": ["Zn", "Zn", "Zn", "Zn", "Zn", "Zn", "Zn", "Zn", "Zn", "Zn", "Zn", "Zn", "Zn", "Zn", "Zn", "Zn", "N", "N", "N", "N", "N", "N", "N", "Ga", "Ga", "Ga", "Ga", "Ga", "Ga", "Ga", "N", "N", "N", "N", "N", "N", "N", "Al", "Al", "Al", "Al", "Al", "Al", "Al", "N", "N", "N", "N", "N", "N", "N", "Ga", "Ga", "Ga", "Ga", "Ga", "Ga", "Ga", "N", "N", "N", "N", "N", "N", "N", "Al", "Al", "Al", "Al", "Al", "Al", "Al", "N", "N", "N", "N", "N", "N", "N", "Ga", "Ga", "Ga", "Ga", "Ga", "Ga", "Ga", "N", "N", "N", "N", "N", "N", "N", "Al", "Al", "Al", "Al", "Al", "Al", "Al", "N", "N", "N", "N", "N", "N", "N", "Ga", "Ga", "Ga", "Ga", "Ga", "Ga", "Ga", "N", "N", "N", "N", "N", "N", "N", "Al", "Al", "Al", "Al", "Al", "Al", "Al", "N", "N", "N", "N", "N", "N", "N", "Ga", "Ga", "Ga", "Ga", "Ga", "Ga", "Ga", "Zn", "Zn", "Zn", "Zn", "Zn", "Zn", "Zn", "Zn", "Zn", "Zn", "Zn", "Zn", "Zn", "Zn", "Zn", "Zn", "Zn", "Zn", "Zn", "Zn", "Zn", "Zn", "Zn", "Zn", "Zn", "Zn", "Zn", "Zn", "Zn", "Zn", "Zn", "Zn", "Zn", "Zn", "Zn", "Zn", "Zn", "Zn", "Zn", "Zn", "Zn", "Zn", "Zn", "Zn", "Zn", "Zn", "Zn", "Zn", "Zn", "Zn", "Zn", "Zn", "Zn", "Zn"], "cartesian_positions_angstrom": [[-4.267, 4.458, -14.274], [-1.732, 4.974, -14.274], [-1.874, -1.262, -14.276], [-6.136, 1.338, -14.258], [-3.635, 1.921, -14.26], [-1.283, 1.15, -14.321], [-4.384, -0.54, -14.258], [-6.228, -2.192, -14.322], [-5.078, -4.411, -14.317], [-1.844, 2.874, -12.514], [-4.46, -2.57, -12.513], [-1.567, 7.858, -12.512], [-2.892, 0.127, -12.398], [-6.31, -0.287, -12.397], [-4.957, 2.881, -12.398], [-3.152, 5.45, -12.294], [-1.599, 2.737, -10.562], [-1.573, 8.142, -10.561], [-4.694, -2.709, -10.56], [-3.122, 0.021, -10.486], [-6.285, -0.032, -10.485], [-4.75, 2.733, -10.485], [-3.147, 5.448, -10.398], [-6.291, -3.633, -9.958], [-3.157, 1.838, -9.856], [-6.304, 1.795, -9.856], [-4.694, -0.909, -9.856], [-1.564, 4.518, -9.817], [-1.56, -0.889, -9.817], [-4.742, 4.541, -9.817], [-6.291, -3.633, -7.958], [-4.711, -0.909, -7.901], [-3.148, 1.821, -7.901], [-6.294, 1.809, -7.901], [-1.569, -0.902, -7.877], [-1.569, 4.532, -7.877], [-4.726, 4.539, -7.877], [-4.73, -2.725, -7.324], [-1.566, 2.713, -7.324], [-6.286, -5.438, -7.324], [-3.146, 5.447, -7.309], [-4.722, 2.721, -7.313], [-3.146, 0.004, -7.313], [-6.287, -0.003, -7.314], [-4.726, -2.724, -5.434], [-6.291, 0.001, -5.427], [-3.148, 0.001, -5.426], [-4.72, 2.723, -5.426], [0.002, 0.006, -5.433], [-1.571, 2.719, -5.434], [-3.147, 5.448, -5.424], [-6.292, -3.632, -4.756], [-1.573, 4.537, -4.761], [-4.719, -0.908, -4.758], [-6.292, 1.817, -4.758], [-1.571, -0.905, -4.761], [-3.146, 1.817, -4.758], [-4.722, 4.541, -4.761], [-6.291, -3.632, -2.798], [-1.573, 4.54, -2.798], [-4.718, -0.908, -2.798], [-6.291, 1.816, -2.798], [-1.573, -0.908, -2.798], [-3.145, 1.816, -2.798], [-4.718, 4.54, -2.798], [-4.718, -2.724, -2.226], [-6.291, 0.0, -2.226], [-3.145, 0.0, -2.226], [-4.718, 2.724, -2.226], [0.0, 0.0, -2.226], [-1.573, 2.724, -2.226], [-3.145, 5.448, -2.226], [-4.718, -2.724, -0.334], [-6.291, 0.0, -0.334], [-3.145, 0.0, -0.334], [-4.718, 2.724, -0.334], [0.0, 0.0, -0.334], [-1.573, 2.724, -0.334], [-3.145, 5.448, -0.334], [-6.291, -3.632, 0.334], [-1.573, 4.54, 0.334], [-4.718, -0.908, 0.334], [-6.291, 1.816, 0.334], [-1.573, -0.908, 0.334], [-3.145, 1.816, 0.334], [-4.718, 4.54, 0.334], [-6.291, -3.632, 2.3], [-1.573, 4.54, 2.3], [-4.718, -0.908, 2.3], [-6.291, 1.816, 2.3], [-1.573, -0.908, 2.3], [-3.145, 1.816, 2.3], [-4.718, 4.54, 2.3], [-4.718, -2.724, 2.872], [-6.291, 0.0, 2.872], [-3.145, 0.0, 2.872], [-4.718, 2.724, 2.872], [0.0, 0.0, 2.872], [-1.573, 2.724, 2.872], [-3.145, 5.448, 2.872], [-4.719, -2.723, 4.771], [-6.292, 0.001, 4.771], [-3.146, 0.0, 4.771], [-4.719, 2.725, 4.771], [-0.002, 0.0, 4.771], [-1.574, 2.724, 4.771], [-3.146, 5.45, 4.771], [-6.291, -3.632, 5.423], [-1.574, 4.541, 5.423], [-4.719, -0.906, 5.423], [-6.292, 1.817, 5.424], [-1.573, -0.907, 5.426], [-3.146, 1.816, 5.423], [-4.718, 4.541, 5.424], [-6.291, 1.817, 7.397], [-3.145, 1.815, 7.397], [-4.716, 4.541, 7.398], [-4.718, -0.905, 7.397], [-6.288, -3.633, 7.397], [-1.574, 4.539, 7.397], [-1.572, -0.908, 7.405], [-1.572, 2.722, 7.952], [-4.716, -2.721, 7.952], [-4.718, 2.724, 7.953], [-6.293, 0.001, 7.953], [-3.146, 0.002, 7.956], [-7.861, 2.725, 7.956], [-3.145, 5.447, 7.956], [-4.719, 2.725, 9.858], [-1.571, 2.716, 9.854], [-4.714, -2.716, 9.855], [-6.301, 0.002, 9.856], [-3.149, 0.0, 9.869], [-7.862, 2.726, 9.87], [-3.145, 5.446, 9.871], [-6.278, -3.625, 10.53], [-1.576, 4.524, 10.531], [-4.732, -0.898, 10.534], [-1.573, -0.907, 10.532], [-4.723, 4.539, 10.539], [-3.147, 1.818, 10.539], [-6.288, 1.815, 10.541], [-3.773, 5.816, 12.925], [-2.457, 0.344, 12.925], [-1.56, 7.404, 12.929], [-5.323, 1.192, 12.952], [-3.072, 2.919, 12.957], [-5.703, 4.018, 12.957], [-6.629, -3.379, 13.068], [-4.75, -1.357, 13.072], [-1.159, 4.7, 13.07], [-3.732, 1.417, 15.128], [-6.271, 2.513, 15.137], [-4.072, 4.174, 15.136], [-1.016, 0.559, 15.156], [-3.104, -1.22, 15.162], [-2.101, 6.048, 15.158], [-5.855, -0.263, 15.168], [-5.121, -2.985, 15.172], [-1.551, 3.188, 15.171], [-0.476, 2.091, 17.286], [-2.61, 0.272, 17.278], [-1.547, 7.556, 17.282], [-4.697, -1.514, 17.286], [-3.635, 5.712, 17.284], [-1.043, 4.806, 17.282], [-5.718, 3.93, 17.29], [-3.118, 2.969, 17.281], [-5.252, 1.205, 17.282], [-1.535, 3.325, 19.404], [-3.646, 1.485, 19.377], [-1.037, 0.601, 19.389], [-5.718, -0.34, 19.396], [-3.11, -1.264, 19.396], [-2.067, 6.029, 19.397], [-5.224, -3.057, 19.414], [-4.182, 4.196, 19.391], [-6.291, 2.396, 19.398], [-0.52, 2.118, 21.524], [-2.595, 0.251, 21.475], [-1.566, 7.548, 21.504], [-4.659, -1.55, 21.522], [-3.641, 5.703, 21.507], [-1.002, 4.828, 21.509], [-5.761, 3.877, 21.52], [-3.106, 3.014, 21.475], [-5.233, 1.188, 21.473], [-1.576, 3.226, 23.686], [-3.642, 1.482, 23.515], [-0.993, 0.524, 23.597], [-5.798, -0.334, 23.596], [-3.17, -1.184, 23.687], [-2.069, 6.025, 23.594], [-5.218, -3.059, 23.614], [-4.141, 4.258, 23.594], [-6.185, 2.4, 23.68]]}, "structure_relaxed_in_r2scan": {"lattice_angstrom": [[-1.573, 8.172, 0.0], [-6.291, -5.448, 0.0], [2.642, 5.146, 40.105]], "species": ["Zn", "Zn", "Zn", "Zn", "Zn", "Zn", "Zn", "Zn", "Zn", "Zn", "Zn", "Zn", "Zn", "Zn", "Zn", "Zn", "N", "N", "N", "N", "N", "N", "N", "Ga", "Ga", "Ga", "Ga", "Ga", "Ga", "Ga", "N", "N", "N", "N", "N", "N", "N", "Al", "Al", "Al", "Al", "Al", "Al", "Al", "N", "N", "N", "N", "N", "N", "N", "Ga", "Ga", "Ga", "Ga", "Ga", "Ga", "Ga", "N", "N", "N", "N", "N", "N", "N", "Al", "Al", "Al", "Al", "Al", "Al", "Al", "N", "N", "N", "N", "N", "N", "N", "Ga", "Ga", "Ga", "Ga", "Ga", "Ga", "Ga", "N", "N", "N", "N", "N", "N", "N", "Al", "Al", "Al", "Al", "Al", "Al", "Al", "N", "N", "N", "N", "N", "N", "N", "Ga", "Ga", "Ga", "Ga", "Ga", "Ga", "Ga", "N", "N", "N", "N", "N", "N", "N", "Al", "Al", "Al", "Al", "Al", "Al", "Al", "N", "N", "N", "N", "N", "N", "N", "Ga", "Ga", "Ga", "Ga", "Ga", "Ga", "Ga", "Zn", "Zn", "Zn", "Zn", "Zn", "Zn", "Zn", "Zn", "Zn", "Zn", "Zn", "Zn", "Zn", "Zn", "Zn", "Zn", "Zn", "Zn", "Zn", "Zn", "Zn", "Zn", "Zn", "Zn", "Zn", "Zn", "Zn", "Zn", "Zn", "Zn", "Zn", "Zn", "Zn", "Zn", "Zn", "Zn", "Zn", "Zn", "Zn", "Zn", "Zn", "Zn", "Zn", "Zn", "Zn", "Zn", "Zn", "Zn", "Zn", "Zn", "Zn", "Zn", "Zn", "Zn"], "cartesian_positions_angstrom": [[-4.245, 4.434, -14.277], [-1.706, 5.021, -14.272], [-1.869, -1.257, -14.276], [-6.088, 1.354, -14.225], [-3.609, 1.907, -14.21], [-1.278, 1.152, -14.254], [-4.376, -0.57, -14.233], [-6.236, -2.187, -14.271], [-5.085, -4.414, -14.256], [-1.879, 2.922, -12.508], [-4.435, -2.582, -12.502], [-1.574, 7.798, -12.51], [-2.865, 0.119, -12.386], [-6.31, -0.28, -12.391], [-4.941, 2.91, -12.393], [-3.155, 5.448, -12.295], [-1.602, 2.739, -10.554], [-1.571, 8.136, -10.553], [-4.693, -2.708, -10.547], [-3.12, 0.021, -10.478], [-6.283, -0.033, -10.477], [-4.748, 2.736, -10.478], [-3.147, 5.447, -10.391], [-6.293, -3.635, -9.978], [-3.157, 1.838, -9.862], [-6.303, 1.796, -9.862], [-4.694, -0.91, -9.86], [-1.564, 4.52, -9.82], [-1.559, -0.891, -9.818], [-4.741, 4.541, -9.816], [-6.292, -3.633, -7.952], [-4.711, -0.908, -7.89], [-3.149, 1.822, -7.89], [-6.294, 1.81, -7.89], [-1.569, -0.902, -7.864], [-1.569, 4.534, -7.866], [-4.726, 4.54, -7.863], [-4.731, -2.725, -7.327], [-1.566, 2.714, -7.328], [-6.285, -5.437, -7.327], [-3.145, 5.448, -7.309], [-4.722, 2.721, -7.314], [-3.145, 0.005, -7.314], [-6.286, -0.002, -7.314], [-4.724, -2.724, -5.427], [-6.29, 0.0, -5.419], [-3.146, 0.001, -5.418], [-4.718, 2.722, -5.418], [0.003, 0.005, -5.427], [-1.57, 2.719, -5.427], [-3.145, 5.448, -5.414], [-6.291, -3.632, -4.759], [-1.572, 4.536, -4.764], [-4.718, -0.909, -4.762], [-6.292, 1.816, -4.762], [-1.57, -0.905, -4.764], [-3.145, 1.816, -4.761], [-4.722, 4.541, -4.764], [-6.291, -3.632, -2.798], [-1.573, 4.54, -2.798], [-4.718, -0.908, -2.798], [-6.291, 1.816, -2.798], [-1.573, -0.908, -2.798], [-3.145, 1.816, -2.798], [-4.718, 4.54, -2.798], [-4.718, -2.724, -2.226], [-6.291, 0.0, -2.226], [-3.145, 0.0, -2.226], [-4.718, 2.724, -2.226], [0.0, 0.0, -2.226], [-1.573, 2.724, -2.226], [-3.145, 5.448, -2.226], [-4.718, -2.724, -0.334], [-6.291, 0.0, -0.334], [-3.145, 0.0, -0.334], [-4.718, 2.724, -0.334], [0.0, 0.0, -0.334], [-1.573, 2.724, -0.334], [-3.145, 5.448, -0.334], [-6.291, -3.632, 0.334], [-1.573, 4.54, 0.334], [-4.718, -0.908, 0.334], [-6.291, 1.816, 0.334], [-1.573, -0.908, 0.334], [-3.145, 1.816, 0.334], [-4.718, 4.54, 0.334], [-6.291, -3.632, 2.3], [-1.573, 4.54, 2.3], [-4.718, -0.908, 2.3], [-6.291, 1.816, 2.3], [-1.573, -0.908, 2.3], [-3.145, 1.816, 2.3], [-4.718, 4.54, 2.3], [-4.718, -2.724, 2.872], [-6.291, 0.0, 2.872], [-3.145, 0.0, 2.872], [-4.718, 2.724, 2.872], [0.0, 0.0, 2.872], [-1.573, 2.724, 2.872], [-3.145, 5.448, 2.872], [-4.716, -2.726, 4.765], [-6.29, -0.001, 4.765], [-3.142, -0.002, 4.766], [-4.717, 2.722, 4.765], [0.0, -0.003, 4.765], [-1.572, 2.722, 4.765], [-3.145, 5.448, 4.765], [-6.289, -3.635, 5.426], [-1.572, 4.539, 5.426], [-4.716, -0.909, 5.426], [-6.29, 1.815, 5.428], [-1.572, -0.909, 5.434], [-3.144, 1.814, 5.428], [-4.716, 4.538, 5.427], [-6.288, 1.813, 7.389], [-3.143, 1.811, 7.389], [-4.714, 4.536, 7.387], [-4.713, -0.91, 7.385], [-6.287, -3.64, 7.384], [-1.573, 4.537, 7.385], [-1.57, -0.911, 7.4], [-1.566, 2.72, 7.958], [-4.716, -2.728, 7.956], [-4.714, 2.72, 7.962], [-6.288, -0.006, 7.958], [-3.145, -0.002, 7.971], [-7.857, 2.72, 7.972], [-3.144, 5.441, 7.969], [-4.713, 2.718, 9.856], [-1.56, 2.718, 9.839], [-4.719, -2.73, 9.837], [-6.288, -0.013, 9.841], [-3.148, 0.001, 9.874], [-7.851, 2.713, 9.874], [-3.15, 5.435, 9.869], [-6.282, -3.628, 10.567], [-1.567, 4.525, 10.564], [-4.73, -0.922, 10.564], [-1.572, -0.914, 10.549], [-4.74, 4.535, 10.558], [-3.129, 1.831, 10.554], [-6.274, 1.789, 10.556], [-3.757, 5.79, 12.923], [-2.521, 0.301, 12.947], [-1.595, 7.459, 12.947], [-5.37, 1.219, 12.977], [-3.042, 2.863, 12.964], [-5.676, 3.982, 12.964], [-6.637, -3.428, 13.036], [-4.769, -1.366, 13.037], [-1.168, 4.73, 13.026], [-3.753, 1.456, 15.111], [-6.288, 2.509, 15.136], [-4.092, 4.191, 15.114], [-1.007, 0.562, 15.132], [-3.102, -1.19, 15.131], [-2.11, 6.043, 15.138], [-5.859, -0.255, 15.133], [-5.119, -2.981, 15.13], [-1.554, 3.21, 15.12], [-0.506, 2.095, 17.259], [-2.598, 0.288, 17.272], [-1.546, 7.534, 17.285], [-4.699, -1.514, 17.26], [-3.644, 5.717, 17.275], [-1.053, 4.798, 17.257], [-5.729, 3.933, 17.276], [-3.145, 2.985, 17.262], [-5.242, 1.202, 17.27], [-1.536, 3.352, 19.41], [-3.631, 1.501, 19.407], [-1.027, 0.609, 19.414], [-5.716, -0.329, 19.415], [-3.12, -1.246, 19.412], [-2.062, 6.04, 19.422], [-5.228, -3.043, 19.414], [-4.177, 4.218, 19.418], [-6.274, 2.401, 19.411], [-0.503, 2.132, 21.558], [-2.61, 0.263, 21.527], [-1.586, 7.562, 21.562], [-4.672, -1.546, 21.568], [-3.643, 5.699, 21.556], [-1.001, 4.84, 21.563], [-5.77, 3.899, 21.552], [-3.079, 3.001, 21.537], [-5.22, 1.212, 21.535], [-1.53, 3.234, 23.741], [-3.656, 1.498, 23.613], [-1.04, 0.511, 23.669], [-5.785, -0.264, 23.654], [-3.178, -1.203, 23.754], [-2.045, 6.025, 23.667], [-5.208, -3.043, 23.668], [-4.1, 4.247, 23.648], [-6.212, 2.458, 23.74]]}}, {"contact_face": "(10-10)", "contact_strains_percent": [3.6, -1.4], "area_angstrom2": 25.7, "formula": "Al12Ga15N27Zn23", "electron_barrier_eV": 1.7, "hole_barrier_eV": 2.48, "interface_energy_J_per_m2": 1.17, "rough_electron_barrier_at_the_opposite_face_eV": 1.89, "k_mesh": [6, 6, 1], "largest_force_eV_per_angstrom": 0.088, "relaxation_settled": true, "thickest_mixed_layer_angstrom": 0.0, "contact_atoms": 23, "contact_atoms_over_3.6_angstrom_from_the_semiconductors": 16, "structure_from_the_learned_potential": {"lattice_angstrom": [[0.0, 5.448, 0.0], [-4.718, -2.724, 0.0], [-3.16, -3.71, 36.26]], "species": ["Zn", "Zn", "Zn", "Zn", "Zn", "Zn", "Zn", "N", "N", "N", "Ga", "Ga", "Ga", "N", "N", "N", "Al", "Al", "Al", "N", "N", "N", "Ga", "Ga", "Ga", "N", "N", "N", "Al", "Al", "Al", "N", "N", "N", "Ga", "Ga", "Ga", "N", "N", "N", "Al", "Al", "Al", "N", "N", "N", "Ga", "Ga", "Ga", "N", "N", "N", "Al", "Al", "Al", "N", "N", "N", "Ga", "Ga", "Ga", "Zn", "Zn", "Zn", "Zn", "Zn", "Zn", "Zn", "Zn", "Zn", "Zn", "Zn", "Zn", "Zn", "Zn", "Zn", "Zn"], "cartesian_positions_angstrom": [[-1.579, 2.797, -14.748], [-1.593, 0.063, -14.451], [-3.933, -1.301, -14.454], [-3.92, 1.393, -14.452], [-1.569, 2.7, -12.411], [-3.148, 0.012, -12.426], [-0.005, 0.02, -12.445], [-1.574, 2.721, -10.503], [-3.147, -0.0, -10.506], [-0.002, 0.001, -10.516], [-3.152, 1.816, -9.85], [-1.572, 4.542, -9.853], [0.002, 1.813, -9.848], [-3.145, 1.816, -7.902], [-1.572, 4.538, -7.903], [-0.001, 1.816, -7.9], [-0.001, 5.448, -7.314], [-3.145, -0.001, -7.316], [-1.573, 2.724, -7.313], [-3.146, 0.0, -5.43], [-0.002, 0.001, -5.43], [-1.575, 2.724, -5.428], [-4.719, -0.907, -4.757], [-1.573, 4.54, -4.757], [-3.147, 1.816, -4.757], [-4.718, -0.908, -2.798], [-1.573, 4.54, -2.798], [-3.145, 1.816, -2.798], [-3.145, 0.0, -2.226], [0.0, 0.0, -2.226], [-1.573, 2.724, -2.226], [-3.145, 0.0, -0.334], [0.0, 0.0, -0.334], [-1.573, 2.724, -0.334], [-4.718, -0.908, 0.334], [-1.573, 4.54, 0.334], [-3.145, 1.816, 0.334], [-4.718, -0.908, 2.3], [-1.573, 4.54, 2.3], [-3.145, 1.816, 2.3], [-3.145, 0.0, 2.872], [0.0, 0.0, 2.872], [-1.573, 2.724, 2.872], [-3.147, 0.0, 4.773], [-0.001, 0.001, 4.773], [-1.574, 2.725, 4.773], [-4.72, -0.906, 5.424], [-1.574, 4.541, 5.422], [-3.146, 1.817, 5.421], [-1.573, -0.908, 7.399], [-3.146, 1.816, 7.398], [-4.718, -0.908, 7.405], [-4.719, 2.721, 7.954], [-1.576, 2.726, 7.954], [-3.143, 0.002, 7.954], [-4.72, 2.718, 9.864], [-1.579, 2.728, 9.865], [-3.142, 0.005, 9.864], [-4.72, -0.908, 10.51], [-3.148, 1.817, 10.541], [-1.575, -0.907, 10.544], [-2.319, 0.461, 12.944], [-2.42, 3.204, 12.944], [-4.756, 1.751, 12.948], [-4.733, -0.916, 13.073], [-0.795, 0.431, 15.196], [-0.815, 3.165, 15.197], [-3.147, -0.912, 15.197], [-3.163, 1.8, 15.235], [-0.013, 1.796, 17.363], [-0.006, 4.523, 17.388], [-2.38, 0.445, 17.389], [-2.376, 3.153, 17.388], [-0.809, 3.182, 19.521], [-0.82, 0.412, 19.527], [-3.159, 1.801, 19.613], [-3.136, -0.929, 19.526]]}, "structure_relaxed_in_r2scan": {"lattice_angstrom": [[0.0, 5.448, 0.0], [-4.718, -2.724, 0.0], [-3.221, -3.789, 36.114]], "species": ["Zn", "Zn", "Zn", "Zn", "Zn", "Zn", "Zn", "N", "N", "N", "Ga", "Ga", "Ga", "N", "N", "N", "Al", "Al", "Al", "N", "N", "N", "Ga", "Ga", "Ga", "N", "N", "N", "Al", "Al", "Al", "N", "N", "N", "Ga", "Ga", "Ga", "N", "N", "N", "Al", "Al", "Al", "N", "N", "N", "Ga", "Ga", "Ga", "N", "N", "N", "Al", "Al", "Al", "N", "N", "N", "Ga", "Ga", "Ga", "Zn", "Zn", "Zn", "Zn", "Zn", "Zn", "Zn", "Zn", "Zn", "Zn", "Zn", "Zn", "Zn", "Zn", "Zn", "Zn"], "cartesian_positions_angstrom": [[-1.5, 2.911, -14.693], [-1.546, 0.133, -14.408], [-3.904, -1.245, -14.424], [-3.853, 1.479, -14.412], [-1.617, 2.586, -12.4], [-3.129, 0.058, -12.434], [0.011, 0.029, -12.438], [-1.584, 2.705, -10.482], [-3.155, -0.009, -10.496], [-0.006, -0.009, -10.495], [-3.16, 1.803, -9.848], [-1.58, 4.531, -9.871], [-0.003, 1.804, -9.856], [-3.151, 1.808, -7.882], [-1.578, 4.533, -7.894], [-0.004, 1.808, -7.887], [-0.006, 5.441, -7.319], [-3.149, -0.008, -7.319], [-1.577, 2.719, -7.321], [-3.148, -0.004, -5.422], [-0.003, -0.004, -5.422], [-1.575, 2.721, -5.423], [-4.721, -0.912, -4.763], [-1.575, 4.536, -4.762], [-3.148, 1.813, -4.764], [-4.718, -0.908, -2.798], [-1.573, 4.54, -2.798], [-3.145, 1.816, -2.798], [-3.145, 0.0, -2.226], [0.0, 0.0, -2.226], [-1.573, 2.724, -2.226], [-3.145, 0.0, -0.334], [0.0, 0.0, -0.334], [-1.573, 2.724, -0.334], [-4.718, -0.908, 0.334], [-1.573, 4.54, 0.334], [-3.145, 1.816, 0.334], [-4.718, -0.908, 2.3], [-1.573, 4.54, 2.3], [-3.145, 1.816, 2.3], [-3.145, 0.0, 2.872], [0.0, 0.0, 2.872], [-1.573, 2.724, 2.872], [-3.144, 0.0, 4.765], [0.001, -0.0, 4.765], [-1.572, 2.724, 4.766], [-4.717, -0.908, 5.43], [-1.572, 4.54, 5.429], [-3.144, 1.816, 5.43], [-1.571, -0.908, 7.389], [-3.144, 1.816, 7.392], [-4.716, -0.908, 7.39], [-4.718, 2.725, 7.968], [-1.57, 2.725, 7.966], [-3.143, -0.001, 7.968], [-4.72, 2.724, 9.862], [-1.572, 2.727, 9.858], [-3.143, 0.002, 9.862], [-4.72, -0.905, 10.586], [-3.146, 1.821, 10.545], [-1.575, -0.908, 10.57], [-2.328, 0.436, 12.963], [-2.403, 3.192, 12.961], [-4.753, 1.764, 12.966], [-4.733, -0.917, 13.049], [-0.787, 0.436, 15.186], [-0.817, 3.166, 15.181], [-3.153, -0.901, 15.18], [-3.158, 1.806, 15.255], [-0.017, 1.804, 17.35], [-0.013, 4.532, 17.346], [-2.382, 0.441, 17.345], [-2.37, 3.171, 17.338], [-0.813, 3.198, 19.462], [-0.817, 0.426, 19.473], [-3.162, 1.811, 19.508], [-3.131, -0.916, 19.465]]}}, {"contact_face": "(0001)", "contact_strains_percent": [3.6, 3.6], "area_angstrom2": 25.7, "formula": "Al12Ga15N27Zn23", "electron_barrier_eV": 1.69, "hole_barrier_eV": 2.5, "interface_energy_J_per_m2": 1.19, "rough_electron_barrier_at_the_opposite_face_eV": 1.96, "k_mesh": [6, 6, 1], "largest_force_eV_per_angstrom": 0.099, "relaxation_settled": true, "thickest_mixed_layer_angstrom": 0.0, "contact_atoms": 23, "contact_atoms_over_3.6_angstrom_from_the_semiconductors": 16, "structure_from_the_learned_potential": {"lattice_angstrom": [[0.0, 5.448, 0.0], [-4.718, -2.724, 0.0], [0.459, 0.04, 36.212]], "species": ["Zn", "Zn", "Zn", "Zn", "Zn", "Zn", "Zn", "N", "N", "N", "Ga", "Ga", "Ga", "N", "N", "N", "Al", "Al", "Al", "N", "N", "N", "Ga", "Ga", "Ga", "N", "N", "N", "Al", "Al", "Al", "N", "N", "N", "Ga", "Ga", "Ga", "N", "N", "N", "Al", "Al", "Al", "N", "N", "N", "Ga", "Ga", "Ga", "N", "N", "N", "Al", "Al", "Al", "N", "N", "N", "Ga", "Ga", "Ga", "Zn", "Zn", "Zn", "Zn", "Zn", "Zn", "Zn", "Zn", "Zn", "Zn", "Zn", "Zn", "Zn", "Zn", "Zn", "Zn"], "cartesian_positions_angstrom": [[-2.76, 0.498, -14.665], [-0.512, 4.392, -14.496], [-2.919, 3.134, -14.42], [-0.429, 1.726, -14.401], [-3.238, -0.163, -12.434], [-4.671, -2.614, -12.422], [-1.507, 2.793, -12.421], [-3.153, -0.01, -10.514], [-0.001, 0.006, -10.504], [-1.567, 2.726, -10.5], [-3.144, 1.812, -9.866], [-1.572, -0.904, -9.85], [-0.002, 1.817, -9.828], [-3.145, 1.814, -7.908], [-1.572, -0.907, -7.9], [0.0, 1.816, -7.888], [-1.576, 2.724, -7.315], [0.002, 5.445, -7.315], [-3.144, 0.002, -7.313], [-3.146, 0.001, -5.428], [-0.0, -0.001, -5.429], [-1.575, 2.725, -5.43], [-4.719, -0.907, -4.757], [-1.573, 4.54, -4.756], [-3.146, 1.817, -4.755], [-4.718, -0.908, -2.798], [-1.573, 4.54, -2.798], [-3.145, 1.816, -2.798], [-3.145, 0.0, -2.226], [0.0, 0.0, -2.226], [-1.573, 2.724, -2.226], [-3.145, 0.0, -0.334], [0.0, 0.0, -0.334], [-1.573, 2.724, -0.334], [-4.718, -0.908, 0.334], [-1.573, 4.54, 0.334], [-3.145, 1.816, 0.334], [-4.718, -0.908, 2.3], [-1.573, 4.54, 2.3], [-3.145, 1.816, 2.3], [-3.145, 0.0, 2.872], [0.0, 0.0, 2.872], [-1.573, 2.724, 2.872], [-3.147, 0.0, 4.773], [-0.001, 0.001, 4.773], [-1.574, 2.725, 4.773], [-4.719, -0.907, 5.425], [-1.573, 4.541, 5.423], [-3.146, 1.817, 5.423], [-1.573, -0.908, 7.398], [-3.145, 1.817, 7.398], [0.0, 1.816, 7.404], [-1.575, 2.726, 7.954], [-3.143, 0.002, 7.953], [-0.0, 5.446, 7.953], [-1.579, 2.728, 9.865], [-0.002, 5.443, 9.865], [-3.143, 0.004, 9.865], [-4.72, -0.907, 10.517], [-3.148, 1.817, 10.542], [-1.575, -0.907, 10.545], [-2.309, 0.464, 12.935], [-2.412, 3.214, 12.948], [-0.03, 4.476, 12.944], [-0.008, 1.814, 13.087], [-0.786, 0.434, 15.195], [-3.143, -0.909, 15.206], [-0.804, 3.167, 15.212], [-3.15, 1.807, 15.207], [-2.371, 0.425, 17.366], [-0.006, 1.808, 17.389], [-2.352, 3.166, 17.391], [-0.006, 4.528, 17.367], [-3.161, 1.809, 19.496], [-0.796, 3.157, 19.585], [-3.166, -0.947, 19.571], [-0.775, 0.436, 19.512]]}, "structure_relaxed_in_r2scan": {"lattice_angstrom": [[0.0, 5.448, 0.0], [-4.718, -2.724, 0.0], [0.388, 0.02, 36.084]], "species": ["Zn", "Zn", "Zn", "Zn", "Zn", "Zn", "Zn", "N", "N", "N", "Ga", "Ga", "Ga", "N", "N", "N", "Al", "Al", "Al", "N", "N", "N", "Ga", "Ga", "Ga", "N", "N", "N", "Al", "Al", "Al", "N", "N", "N", "Ga", "Ga", "Ga", "N", "N", "N", "Al", "Al", "Al", "N", "N", "N", "Ga", "Ga", "Ga", "N", "N", "N", "Al", "Al", "Al", "N", "N", "N", "Ga", "Ga", "Ga", "Zn", "Zn", "Zn", "Zn", "Zn", "Zn", "Zn", "Zn", "Zn", "Zn", "Zn", "Zn", "Zn", "Zn", "Zn", "Zn"], "cartesian_positions_angstrom": [[-2.688, 0.548, -14.578], [-0.465, 4.401, -14.452], [-2.877, 3.162, -14.382], [-0.368, 1.76, -14.391], [-3.31, -0.284, -12.436], [-4.722, -2.58, -12.41], [-1.415, 2.845, -12.418], [-3.159, -0.018, -10.509], [-0.01, 0.007, -10.481], [-1.568, 2.728, -10.486], [-3.148, 1.808, -9.893], [-1.582, -0.905, -9.854], [-0.008, 1.818, -9.826], [-3.147, 1.812, -7.904], [-1.577, -0.906, -7.884], [-0.003, 1.816, -7.869], [-1.581, 2.724, -7.32], [0.001, 5.443, -7.321], [-3.146, 0.003, -7.316], [-3.146, 0.001, -5.419], [0.0, -0.002, -5.422], [-1.576, 2.724, -5.422], [-4.72, -0.909, -4.764], [-1.574, 4.54, -4.763], [-3.147, 1.816, -4.76], [-4.718, -0.908, -2.798], [-1.573, 4.54, -2.798], [-3.145, 1.816, -2.798], [-3.145, 0.0, -2.226], [0.0, 0.0, -2.226], [-1.573, 2.724, -2.226], [-3.145, 0.0, -0.334], [0.0, 0.0, -0.334], [-1.573, 2.724, -0.334], [-4.718, -0.908, 0.334], [-1.573, 4.54, 0.334], [-3.145, 1.816, 0.334], [-4.718, -0.908, 2.3], [-1.573, 4.54, 2.3], [-3.145, 1.816, 2.3], [-3.145, 0.0, 2.872], [0.0, 0.0, 2.872], [-1.573, 2.724, 2.872], [-3.143, -0.0, 4.766], [0.002, -0.001, 4.766], [-1.571, 2.723, 4.767], [-4.716, -0.909, 5.431], [-1.571, 4.539, 5.431], [-3.144, 1.815, 5.432], [-1.568, -0.91, 7.392], [-3.142, 1.814, 7.395], [0.005, 1.814, 7.392], [-1.567, 2.723, 7.969], [-3.14, -0.003, 7.971], [0.003, 5.446, 7.971], [-1.566, 2.723, 9.86], [0.003, 5.446, 9.865], [-3.139, -0.003, 9.864], [-4.714, -0.909, 10.585], [-3.14, 1.816, 10.548], [-1.569, -0.913, 10.573], [-2.326, 0.45, 12.956], [-2.4, 3.2, 12.955], [-0.036, 4.489, 12.963], [-0.011, 1.809, 13.054], [-0.784, 0.439, 15.18], [-3.15, -0.896, 15.182], [-0.816, 3.167, 15.184], [-3.156, 1.814, 15.246], [-2.379, 0.431, 17.341], [-0.017, 1.815, 17.348], [-2.357, 3.181, 17.344], [-0.018, 4.538, 17.342], [-3.166, 1.826, 19.445], [-0.801, 3.167, 19.496], [-3.161, -0.923, 19.495], [-0.789, 0.45, 19.46]]}}], "notes_on_the_results": {"notes": ["in cell 2 the thin contact has sheared, changed its structure or lost its order, as most atoms in its middle have left its crystal's sites, and the interface energy includes what that gained", "the learned potential has this contact's own cell up to 12% from r²SCAN's, so its choice of cells, and the strain energy that the interface energy rests on, are less sure"]}, "run_times": ["structure search with the learned potential PET-MAD, 3 runs (77 to 196 atoms): 472 to 872 s each on 16 vCPUs (AMD EPYC).", "r²SCAN relaxation in our DFT code, 3 runs (77 to 196 atoms): 129 to 284 s each on 16 vCPUs (AMD EPYC).", "r²SCAN single point in our DFT code (196 atoms): 1,206 s on 16 vCPUs (AMD EPYC).", "r²SCAN single point in our DFT code, 2 runs (77 atoms): 69 to 78 s each on 16 vCPUs (AMD EPYC, Intel Xeon)."]}